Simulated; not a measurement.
{"material": "amorphous In₄₆Zn₃₆Sn₁₈ oxide", "family": "amorphous oxide semiconductors", "design": {"base": "In", "second": "Sn", "second_percent": 18, "third": "Zn", "third_percent": 36, "fourth": null, "fourth_percent": 0}, "nominal_atomic_percent": {"In": 19.09, "O": 58.51, "Sn": 7.47, "Zn": 14.94}, "method": "One cell of this glass, which learned potentials quenched from the melt and DFT then relaxed. One cell's values scatter about the glass's. Springs kept the hot anions from pairing. So fast a quench leaves more disorder than a real glass has, and the composition may really crystallise or unmix. VASP then calculated the cells in r²SCAN+rVV10 at one k-point, without spin. A cell counts as relaxed if no force is over 0.15 eV/Å. A learned potential proposes how the ions follow a strain or a field, and directions in which it slides are pinned. That can leave one cell's modulus a fifth too high. The moduli are Voigt's averages, an upper bound. Neighbours are counted within 1.32 times the cation's usual distance to its three nearest anions, and their means are over the cations. The mean bond length averages each kind of bond's median. The formation energy is from the elements' crystals and molecules, whose runs had their own cutoff and k-meshes, with no correction. The electrons' responses are plain r²SCAN's. The spectrum is of independent electrons on a finer mesh, with the empty bands raised by HSE06's shift. Tauc's line is fitted where α is 30,000 to 200,000 per cm, and no gap is given where it ends well below the cells' lowest transitions. The index is at 633 nm, from ε∞ in a finite field, with that spectrum's dispersion.", "check_against_measurements": {"summary": "Against measurements on dense films and bulk glasses of oxides and oxynitrides, this method's mean error, and its root-mean-square error in a change, were: density 1% low and 5% (45 cases); Young's modulus 18% low and 21% (29 cases); index 1% high and 3% (34 cases); dielectric constant κ 3% low and 37% (76 cases); Tauc gap 13% low and 23% (31 cases, and 1 with no value). Over amorphous materials of all sorts, they were 1% high and 2% for 50 bond lengths, and 1% high and 13% for 53 coordination numbers. No formation energy or thermal conductivity was compared.", "properties": {"density": {"bar": "met", "least_change_taken_as_resolved": "12%"}, "Young's modulus": {"bar": "missed, with an error in a change of 21% (23% among films), against a bar of 11% and 64% for predicting no change", "least_change_taken_as_resolved": "26%"}, "refractive index": {"bar": "missed, with an error in a change of 4.1% among films, against a bar of 3.5% and 19% for predicting no change", "least_change_taken_as_resolved": "7%"}, "dielectric constant κ": {"bar": "missed, with an error in a change of 37% (45% among films), against a bar of 15% and 90% for predicting no change", "least_change_taken_as_resolved": "57%"}, "mean bond length": {"bar": "missed, with an error in a change of 2.7% among films, against a bar of 2% and 22% for predicting no change", "least_change_taken_as_resolved": "4%"}, "mean coordination number": {"bar": "missed, with an error in a change of 13% (15% among films), against a bar of 10% and 69% for predicting no change", "least_change_taken_as_resolved": "17%"}}}, "atoms_in_the_cell": {"In": 18, "O": 58, "Sn": 8, "Zn": 15}, "density_g_per_cm3": 6.396, "youngs_modulus_gpa": 104.714, "mean_coordination": 5.195, "mean_bond_length_angstrom": 2.095, "formation_energy_ev_per_atom": -1.697, "bulk_modulus_gpa": 104.22, "shear_modulus_gpa": 39.291, "failures": [], "structure_from_the_learned_potential": {"cubic_cell_side_angstrom": 10.867, "positions_angstrom": {"In": [[7.39, 1.363, 4.104], [5.992, 9.123, 1.963], [10.09, 9.246, 2.927], [10.097, 3.642, 2.943], [10.266, 6.578, 4.967], [4.944, 1.361, 1.527], [5.89, 0.056, 7.323], [1.356, 1.382, 2.912], [1.763, 5.546, 3.204], [0.969, 4.058, 8.582], [5.174, 6.432, 4.591], [7.483, 4.52, 5.542], [8.402, 8.641, 10.817], [0.247, 10.452, 8.145], [7.507, 9.082, 4.967], [5.296, 5.651, 7.781], [8.366, 1.298, 1.039], [4.382, 10.454, 4.388]], "O": [[1.992, 3.262, 6.678], [3.149, 9.802, 5.791], [7.753, 2.472, 5.975], [3.689, 6.169, 3.253], [4.252, 8.074, 1.027], [1.47, 3.519, 2.773], [6.569, 2.543, 0.596], [7.936, 6.826, 9.635], [7.177, 7.538, 1.39], [10.427, 1.932, 1.667], [6.816, 1.389, 8.555], [6.423, 9.61, 10.679], [6.26, 10.856, 5.214], [1.167, 5.392, 5.192], [7.061, 6.317, 6.708], [9.96, 6.859, 7.073], [7.382, 9.168, 7.032], [8.207, 4.949, 1.075], [8.921, 10.575, 4.25], [0.643, 0.213, 10.155], [10.754, 2.165, 4.428], [4.267, 10.387, 2.367], [1.835, 5.855, 8.129], [9.432, 4.654, 4.89], [2.174, 0.707, 8.194], [8.742, 7.74, 3.983], [1.35, 8.657, 7.53], [7.428, 4.005, 8.755], [8.154, 2.789, 2.799], [9.261, 10.272, 0.99], [10.157, 3.462, 7.531], [10.547, 5.689, 2.627], [0.576, 8.142, 4.198], [3.154, 9.982, 10.564], [5.5, 2.648, 3.247], [4.575, 1.456, 10.203], [5.292, 4.522, 5.75], [9.426, 0.613, 7.422], [0.806, 0.131, 6.032], [2.805, 1.685, 1.245], [2.127, 5.539, 1.024], [10.574, 5.5, 9.799], [6.802, 0.299, 2.26], [4.507, 1.524, 6.507], [9.05, 2.297, 10.044], [5.136, 6.964, 9.448], [1.161, 7.929, 10.411], [2.992, 1.348, 4.339], [5.681, 8.467, 4.056], [1.126, 10.141, 2.217], [6.855, 5.402, 3.64], [9.694, 8.737, 8.95], [5.339, 4.94, 0.857], [1.592, 2.849, 10.111], [4.508, 4.062, 8.776], [3.994, 6.746, 6.434], [4.634, 9.511, 8.133], [9.96, 7.85, 1.268]], "Sn": [[5.841, 2.885, 9.551], [6.664, 4.07, 2.101], [0.45, 7.221, 8.679], [2.63, 0.987, 10.103], [8.251, 7.576, 7.822], [4.71, 8.839, 9.995], [8.563, 2.328, 8.013], [2.507, 1.279, 6.34]], "Zn": [[8.74, 4.827, 10.047], [0.314, 9.5, 0.353], [2.208, 3.62, 0.96], [4.704, 2.821, 5.049], [1.336, 9.209, 5.491], [0.167, 3.622, 5.736], [9.923, 0.837, 5.545], [2.782, 9.359, 1.532], [8.637, 6.529, 2.294], [3.346, 8.441, 7.163], [10.788, 1.951, 10.661], [6.41, 6.332, 10.858], [2.617, 5.311, 6.432], [3.927, 6.191, 1.285], [0.379, 6.419, 0.663]]}}, "structure_relaxed_by_dft": {"cubic_cell_side_angstrom": 10.854, "positions_angstrom": {"In": [[7.384, 1.362, 4.102], [5.977, 9.106, 1.964], [10.084, 9.241, 2.925], [10.088, 3.629, 2.95], [10.252, 6.567, 4.961], [4.939, 1.349, 1.525], [5.883, 0.059, 7.326], [1.364, 1.385, 2.913], [1.757, 5.555, 3.194], [0.99, 4.051, 8.562], [5.17, 6.43, 4.593], [7.47, 4.518, 5.535], [8.387, 8.636, 10.801], [0.25, 10.424, 8.138], [7.5, 9.082, 4.962], [5.297, 5.63, 7.784], [8.354, 1.305, 1.032], [4.383, 10.426, 4.38]], "O": [[1.991, 3.249, 6.68], [3.151, 9.798, 5.793], [7.751, 2.469, 5.967], [3.676, 6.202, 3.256], [4.239, 8.063, 1.036], [1.477, 3.521, 2.781], [6.561, 2.531, 0.587], [7.938, 6.825, 9.624], [7.166, 7.532, 1.392], [10.411, 1.934, 1.661], [6.818, 1.39, 8.556], [6.41, 9.604, 10.664], [6.253, 10.851, 5.214], [1.162, 5.378, 5.18], [7.05, 6.32, 6.689], [9.949, 6.855, 7.059], [7.387, 9.17, 7.027], [8.145, 4.961, 1.046], [8.919, 10.567, 4.248], [0.634, 0.224, 10.146], [10.745, 2.157, 4.424], [4.255, 10.372, 2.362], [1.853, 5.852, 8.109], [9.413, 4.651, 4.875], [2.178, 0.679, 8.186], [8.736, 7.741, 3.983], [1.354, 8.637, 7.511], [7.377, 4.026, 8.714], [8.14, 2.793, 2.798], [9.233, 10.272, 0.979], [10.136, 3.486, 7.519], [10.515, 5.67, 2.6], [0.594, 8.106, 4.168], [3.147, 9.965, 10.553], [5.481, 2.644, 3.238], [4.57, 1.437, 10.182], [5.283, 4.505, 5.746], [9.43, 0.633, 7.44], [0.807, 0.114, 6.021], [2.807, 1.68, 1.248], [2.122, 5.535, 1.022], [10.568, 5.487, 9.781], [6.796, 0.293, 2.272], [4.503, 1.523, 6.534], [9.038, 2.393, 10.034], [5.137, 6.936, 9.451], [1.171, 7.915, 10.396], [3.009, 1.359, 4.342], [5.675, 8.462, 4.057], [1.118, 10.138, 2.222], [6.84, 5.398, 3.629], [9.696, 8.738, 8.938], [5.307, 4.901, 0.851], [1.604, 2.846, 10.094], [4.467, 4.05, 8.769], [4.008, 6.737, 6.431], [4.646, 9.48, 8.126], [9.954, 7.859, 1.266]], "Sn": [[5.817, 2.881, 9.536], [6.638, 4.056, 2.103], [0.458, 7.204, 8.667], [2.622, 0.98, 10.092], [8.241, 7.568, 7.813], [4.699, 8.813, 9.988], [8.546, 2.346, 7.996], [2.506, 1.265, 6.339]], "Zn": [[8.751, 4.76, 10.034], [0.299, 9.485, 0.334], [2.216, 3.615, 0.96], [4.675, 2.805, 5.046], [1.343, 9.176, 5.471], [0.169, 3.62, 5.731], [9.916, 0.838, 5.553], [2.765, 9.343, 1.534], [8.612, 6.515, 2.302], [3.345, 8.423, 7.159], [10.774, 1.968, 10.639], [6.434, 6.283, 10.852], [2.623, 5.312, 6.402], [3.925, 6.181, 1.266], [0.362, 6.406, 0.669]]}}, "run_times": ["melt and quench on the learned potential PET-MAD-S 1.6 (with VASP's single points, to correct its pressure), 4 runs (99 to 101 atoms): 3,094 to 3,774 s each on 16 vCPUs (AMD EPYC, Intel Xeon).", "r²SCAN+rVV10 relaxation in VASP, 6 runs (99 to 101 atoms): 974 to 6,393 s each on 16 vCPUs (AMD EPYC, Intel Xeon).", "r²SCAN response to a field in VASP, 4 runs (99 to 101 atoms): 1,783 to 3,645 s each on 16 vCPUs (AMD EPYC, Intel Xeon).", "r²SCAN+rVV10 force constants in VASP, 4 runs (99 to 101 atoms): 1,897 to 2,425 s each on 16 vCPUs (AMD EPYC).", "r²SCAN+rVV10 elastic constants in VASP, 6 runs (99 to 101 atoms): 2,773 to 3,725 s each on 16 vCPUs (AMD EPYC).", "HSE06 levels in VASP, 4 runs (99 to 101 atoms): 285 to 485 s each on 16 vCPUs (AMD EPYC, Intel Xeon).", "r²SCAN optical spectrum in VASP, 4 runs (99 to 101 atoms): 2,039 to 2,946 s each on 16 vCPUs (AMD EPYC).", "melt and quench on the learned potential PET-MAD-S 1.6, 2 runs (99 atoms): 2,624 to 4,159 s each on 16 vCPUs (AMD EPYC)."]}